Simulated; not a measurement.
{"formula": "Nb3MoMn2", "space_group": "P4/mmm", "property": "optical response and colour of a metal", "method": {"name": "r²SCAN", "program": "dft", "known_error": "In our tests on 21 metals, its reflectance near 633 nm missed the measured one by 4 percentage points in the median, but by 19 to 28 in copper, TiN and AuAl₂, and in an earlier test by 38 in VN."}, "notes": ["The spectrum is that of independent particles, without local fields or spin–orbit coupling. The free electrons' damping isn't calculated, but taken as 0.1 eV. The transitions between bands are smeared by 0.1 eV, and their lifetimes, which would smooth peaks and dips, are left out.", "A reflectance is a flat surface's at normal incidence, and the colour is that of its mirror reflection in daylight. They and ε are means over polarisations. The film is free-standing and has that mean ε, and the sunlight is AM1.5G. The sphere is far smaller than the wavelength, and a value for a range is a mean over photon energy.", "These are the figures of the magnetic order that is given, and can change much with that order. The plasma energy and colour can be far off if the moments are false.", "The lowest plasmon is taken as the first energy at which ε₁ rises through zero with an ε₂ under 2, or under 5 if that zero is sharp. The strongest peak of energy loss can lie far higher. Over 8 eV ε₁ often grazes zero, so the plasmon can be many eV wide, and another zero could have counted. Its energy hasn't been tested against measurement.", "The remaining notes are on the crystal's structure and ground state.", "r²SCAN can give a metal moments that are too large, or that the real one lacks, and can choose the wrong order."], "structure": {"cell": {"a": 3.185, "c": 9.373}, "sites": [["Nb", "1a", 0, 0, 0], ["Nb", "2g", 0, 0, 0.3325], ["Mo", "1d", 0.5, 0.5, 0.5], ["Mn", "2h", 0.5, 0.5, 0.16]], "relaxed_in": "r²SCAN", "starting_structure": "a calculated one from the Alexandria database"}, "values": {"unscreened_plasma_energy_of_free_electrons_eV": 3.74, "least_unscreened_plasma_energy_over_polarisations_eV": 1.98, "polarisation_of_plasmon_and_onset": "across c", "lowest_plasmon_eV": 12.19, "interband_onset_eV": null, "reflectance_percent": {"450 nm": 56, "550 nm": 58, "633 nm": 61, "650 nm": 62}, "permittivity_at_633_nm": {"ε1": -2.6, "ε2": 28}, "interband_ε2": {"0.5 eV": 113, "0.75 eV": 72, "1 eV": 57, "1.25 eV": 49, "1.5 eV": 38, "2 eV": 27, "3 eV": 21, "5 eV": 15}, "plasmonic_quality_−ε1/ε2_at_633_nm": 0.09, "colour_CIELAB": {"L*": 81, "a*": 0, "b*": 2, "C*": 2}, "sunlight_absorbed_by_an_opaque_piece_percent": 36, "daylight_through_a_10_nm_film_percent": 16, "width_of_hyperbolic_range_eV": 0.0, "absorption_of_a_small_sphere_in_water_um2_per_um3": {"400 to 700 nm": 11, "700 to 1350 nm": 3.5}, "mean_interband_ε2_from_800_to_2500_nm": 62}, "ground_state": {"method": "r²SCAN", "program": "dft", "energy_above_hull_meV_per_atom": 82, "magnetic_order": "antiferromagnetic"}, "notes_on_the_results": {"notes": ["The free electrons' plasma energy is 3.74 eV (4.4 across c and 2.0 along c). The plasmon is given for light polarised across c, where the crystal conducts best. That polarisation's ε₁ first rises through zero at 1.75 eV, but with an ε₂ of 30 that is too damped to count as a plasmon. The lowest zero that is sharp, or has little loss, is the plasmon at 12.19 eV.", "For light polarised across c, the ε₂ of the transitions between bands is already over 1 at 0.3 eV, the lowest energy that is looked at, so no onset is given. A clear window, in which it stays under 1 just above the plasmon, is looked for only where the plasmon lies under 5 eV.", "At 633 nm, by axis, ε is 0.81 + 28i across c and −9.4 + 29i along c. Depending on the polarisation, it reflects 59% across c and 66% along c, a contrast of 7 points.", "The absorption of a small sphere of it in water has no strong, clear peak between 0.5 and 5 eV, but rises to 33 μm² per μm³ by 5 eV. The sphere's plasmon needs ε₁ near −3.5 and a small ε₂.", "From 1.75 eV to 2.44 eV, ε₁ is negative for one polarisation and positive for another, and that is the widest of several such stretches. But to count as hyperbolic it has to be larger in size than ε₂ in both, and no such range is 0.05 eV wide. Within that stretch it comes nearest at 2.04 eV, where ε is 1.7 + 28i across c and −6.7 + 25i along c."]}, "run_times": {"this_property": ["r²SCAN single point with independent-particle optics (12 atoms, 484 k-points, 242-point k-mesh for the optics, 204 bands, k·p interpolation between the k-points, spin-polarised): 1.8 min on 16 vCPUs (AMD EPYC)."]}}